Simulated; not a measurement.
{"formula": "In2Pa2Se5", "space_group": "Cmce", "property": "relaxed structure and formation energy", "method": {"name": "r²SCAN+rVV10", "program": "dft", "known_error": "On compounds of Pa to Cm in our tests, with or without rVV10, it missed over 50 measured formation enthalpies by 0.07 to 0.08 eV per atom and 147 volumes by 2.2% on average. Its competing phases and elements may have used any of our builds. Put on one zero, their energies agreed within 0.13 meV per atom in nine of ten, but about one magnetic run in fifty ended in another state."}, "notes": ["A learned potential took the relaxation's first steps, and DFT finished it. No distortion of lower symmetry was looked for, except any that an order of spins or orbitals brings, so the crystal may be unstable against one.", "The values with spin–orbit coupling rest on a further run, with no atom moved and the spins started along c. All the others leave it out. With Pa to Cm we haven't tested the coupling's effect on the formation energy against measurement, and it can differ much between functionals and between programs.", "The hull is built from a list of measured and predicted phases of these elements, in the same method. Most of those were relaxed by a learned potential and then loosely by DFT, which in a few left the potential's cell as it was.", "In our tests the cohesive energies of Th to Cm missed by up to 1 eV per atom.", "A label such as Se1 counts that element's sites, in the structure's order.", "The formation energy is relative to fcc In, tetragonal Pa and trigonal Se.", "Our list of phases has no other structure of this formula, so none was compared.", "Few compounds of Pa have been made, so a missing competing phase is likelier than usual.", "A partly filled 5f shell has several states in r²SCAN, and a calculation can end in one that is up to 0.1 eV per atom above the lowest, with another gap and another ranking of the magnetic orders.", "The moments on protactinium are the spins alone, without the orbital moment, which opposes the spin and is usually as large or larger. The real moments on protactinium, and their order, may be quite different, or they may vanish.", "Protactinium has no stable isotope, so this crystal is radioactive.", "Its gap is called direct or indirect in the zone of the magnetic cell, which is twice as large as the crystal's primitive cell and folds its bands. r²SCAN puts the filled 5f levels of protactinium too high and the empty ones too low, so the real gap may be much wider than r²SCAN's.", "Its band edges weren't searched for again with spin–orbit coupling, so its gap with that may be too wide. Its two gaps alone don't show whether spin–orbit coupling has inverted the bands.", "With spin–orbit coupling a gap in r²SCAN+rVV10 is usually too narrow, unless the bands are inverted, so it needn't be nearer the real one than the gap without.", "r²SCAN+rVV10 can choose the wrong magnetic order, or give one to a crystal that really has none."], "caution": "Some of these results are doubtful; see the notes after them.", "structure": {"cell": {"a": 15.834, "b": 7.898, "c": 7.883}, "sites": [["In", "8d", 0.2006, 0, 0], ["Pa", "8f", 0, 0.1588, 0.3502], ["Se", "4a", 0, 0, 0], ["Se", "16g", 0.1171, 0.1496, 0.6498]], "relaxed_in": "r²SCAN+rVV10", "before_relaxation": {"source": "a calculated one from the Alexandria database", "space_group": "Cmce", "cell": {"a": 16.16, "b": 7.903, "c": 7.886}, "sites": [["In", "8d", 0.1993, 0, 0], ["Pa", "8f", 0, 0.1557, 0.3443], ["Se", "4a", 0, 0, 0], ["Se", "16g", 0.1147, 0.1482, 0.6476]]}}, "values": {"formation_energy_eV_per_atom": -1.168, "energy_above_hull_meV_per_atom": 69, "cohesive_energy_eV_per_atom": 4.78, "band_gap_eV": 0.17, "gap_is_direct": true, "least_direct_gap_eV": 0.17, "density_g_per_cm3": 7.32, "volume_Å3_per_atom": 27.38, "magnetic_order": "antiferromagnetic", "kind_of_order_is_decided_in_this_method": false, "net_moment_μB_per_formula_unit": 0.0, "formation_energy_with_spin_orbit_eV_per_atom": -1.168, "band_gap_with_spin_orbit_eV": 0.06, "dimensions_of_bonding": 3, "is_polar": false, "nearest_neighbours_Å": {"Pa–Se": 2.87, "In–Se": 3.18}, "neighbours": {"In": "7 Se at 3.18 to 3.33 Å", "Pa": "8 Se at 2.87 to 3.06 Å and 1 Pa at 3.45 Å", "Se1": "4 Pa (2 at 2.94 and 2 at 3.03 Å) and 2 In at 3.18 Å", "Se2": "3 Pa (1 at 2.87, 1 at 3.00 and 1 at 3.06 Å) and 3 In (1 at 3.28, 1 at 3.29 and 1 at 3.33 Å)"}, "lowest_mixture_of_other_formulas": [{"formula": "PaSe2", "space_group": "Pnma", "share_of_atoms": 0.667, "formation_energy_eV_per_atom": -1.637, "structure_is_by_analogy": true}, {"formula": "InSe", "space_group": "R3m", "share_of_atoms": 0.222, "formation_energy_eV_per_atom": -0.654, "structure_is_from": "the Materials Project"}, {"formula": "In", "share_of_atoms": 0.111}], "energy_above_that_mixture_meV_per_atom": 69}, "notes_on_the_results": {"notes": ["Through its 7 Se, In shares faces with 4 Pa, edges with 4 In and 2 Pa, and corners with 5 In and 6 Pa. Through its 8 Se, Pa shares faces with 4 In and 5 Pa, edges with 2 In, and corners with 6 In and 2 Pa.", "The magnetic order is undecided, since the lowest states are too close to rank with confidence."]}, "run_times": {"relaxation_and_ground_state": ["The learned potential PET-MAD, first guess at the structure, which DFT may not use (18 atoms): 9 s on 4 vCPUs (Intel Xeon).", "r²SCAN+rVV10 single point (18 atoms, 16 k-points, spin-polarised): 25 s on 4 vCPUs (AMD EPYC).", "r²SCAN+rVV10 single point, 14 runs: from 9 s (18 atoms, 90 k-points, light settings) to 87 s (18 atoms, 128 k-points, spin-polarised) on 16 vCPUs, summing to 7.7 min.", "r²SCAN+rVV10 relaxation, 3 runs (spin-polarised): from 33 s (36 atoms, 18 k-points, 4 steps) to 47 s (18 atoms, 90 k-points, 7 steps) on 16 vCPUs (AMD EPYC), summing to 2.0 min.", "r²SCAN+rVV10 single point (18 atoms, 90 k-points, spin-polarised, light settings): 3.0 min on 16 vCPUs (AMD EPYC).", "r²SCAN+rVV10 single point (36 atoms, 48 k-points, spin-polarised): 28 min on 32 vCPUs (AMD EPYC).", "r²SCAN+rVV10 relaxation (36 atoms, 48 k-points, spin-polarised, 2 steps): 4.9 min on 16 vCPUs (AMD EPYC).", "r²SCAN+rVV10 relaxation, 3 runs (36 atoms, spin-polarised): from 55 min (18 k-points, 8 steps) to 98 min (100 k-points, 4 steps) on 32 vCPUs, summing to 3.6 h.", "r²SCAN+rVV10 single point with band energies, 2 runs (36 atoms, spin-polarised): 38 s (18 k-points, bands at 12 k-points) and 3.4 min (48 k-points, bands at 56 k-points) on 16 vCPUs (Intel Xeon).", "r²SCAN+rVV10 single point with band energies, 2 runs (36 atoms, 48 k-points, spin-polarised): 7.1 min (bands at 17 k-points) and 10 min (bands at 56 k-points) on 16 vCPUs (Intel Xeon).", "r²SCAN+rVV10+SOC single point with band energies (36 atoms, 18 k-points, bands at 12 k-points): 4.1 min on 16 vCPUs (Intel Xeon).", "Together these used 142 vCPU-hours."]}}